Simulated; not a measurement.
{"property": "capture of carriers at a defect's level", "host": "α-quartz SiO₂", "formula": "SiO2", "space_group": "P3_221", "defect": "Mg on a site of Si next to an interstitial Cu", "symbol": "Mg_Si–Cu_i", "level": "(+1/0)", "series": ["Capture at the levels of Mg_Si–Cu_i in α-quartz SiO₂", "Capture at the (+1/0) level of Mg_Si in α-quartz SiO₂, alone and with a neighbouring defect", "Capture at the (+1/0) level of Cu_i in α-quartz SiO₂, alone and with a neighbouring defect"], "method": "Every value is calculated by DFT, and not measured, in our plane-wave PAW DFT code. Each is under its method's name: the screened hybrid HSE06; DD-r²SCAN, which is r²SCAN with a share of 1/ε∞ = 0.417 of unscreened exact exchange; the middle-range hybrid HISS; or plain r²SCAN, whose gap is too narrow. The cell has 144 sites, on r²SCAN's lattice, with one mean-value k-point and smooth cutoffs centred on 510 eV (HSE06 and HISS) and 540 eV (DD-r²SCAN and r²SCAN). Each charge's start came from a search of many sites, shapes and spins in r²SCAN and HSE06, on an earlier build. HSE06 relaxed those starts. To find two states that a downhill path joins, one charge's structure is then given the other charge and relaxed. Each method relaxed both states at those spins, and followed each along the line through the minima, with closed shells kept unpolarised. Lower electronic states were searched for at both minima's structures, and not at the other points. The points take a looser SCF tolerance than the default, which moved a test's energy by under 0.2 meV. Where the carrier leaves its orbital on the defect, the difference of the two curves is extended as a straight line. Levels have Kumagai and Oba's correction (Phys. Rev. B 89, 195205), and count from that method's own band edges. The ions beyond the cell are added, as a second vibration that a point charge displaces, to the relaxation energies, Huang–Rhys factors, light, barriers and cross-sections. Cross-sections follow Alkauskas, Yan and Van de Walle (Phys. Rev. B 90, 075202), on each method's anharmonic curves. All take HSE06's electron–phonon coupling with the bands within 26 meV of the edge, uncorrected for the cell's charge, and a point charge's Sommerfeld factor at HSE06's harmonic mean mass. That analysis is by our own code. There is no spin–orbit coupling, dispersion term, vibrational entropy or narrowing of the gap by vibrations.", "lab_check": {"result": "This kind missed most of the marks that were set before it was compared with measurements. Only its levels passed. The figures are HSE06's, mostly for Si, Ge and GaN, and no gate oxide or silicon nitride was checked.", "levels": "Passed in HSE06 and DD-r²SCAN, and missed in the other two. 55 of 57 were found, and missed by 0.13 eV on average (10% of the gap), and by up to 0.67. DD-r²SCAN's missed by 0.13, HISS's by 0.18 and r²SCAN's by 0.28. Differences within a host missed by 0.14 eV, which is 90% of their mean size, though those over 0.2 eV had the right sign in 93% of pairs. The only three in oxides (Ga₂O₃ and ZnO) were all about 0.4 eV too shallow (34 to 71% of their depth). HSE06's gaps of GaN and AlN are 8% too narrow, and the other hybrids' 5 to 16% too wide. Oxides' gaps may be further off.", "relaxation_energies": "Missed. 20 were too large by 0.17 eV on average (53% of the measured mean), as an offset and not a factor, and the other hybrids' were larger still. In GaN about 0.07 eV of that comes from how the measured ones are defined. Changes within a host were good to 28%, and those over 0.1 eV had the right sign in 96% of pairs. Ten phonon energies were 37% too low, largely as they leave out the ions beyond the cell.", "light": "Missed. All 16 energies were too low, by 0.45 eV on average (17%; DD-r²SCAN's missed by 12% and HISS's by 11%) and by up to 1.3 in ZnO, though changes over 0.2 eV within a host all had the right sign. Ten widths in GaN were within 11% on average, but their order was unreliable.", "cross_sections": "Missed badly. 30 of 44 got a value. The 16 that release under three times their relaxation energy were off by a median factor of 10, and by up to 10⁵. The other 14 were off by a median factor of about 6,000, and by up to 10¹⁰ or more, nearly all too low, as were all 7 at attractive centres.", "barriers": "Missed. The cross-sections' own had a value for only 11, which missed by 0.02 eV on average, or as much as their size. Of the 16 classical barriers on the curves, 8 were under 0.1 eV, and the rest were 0.12 to 2.3 eV. So a high barrier or a small cross-section here doesn't show that the real capture is slow."}, "known_error": "A random sample, of 69 levels of 25 defects, was repeated in HSE06 in a cell about twice as large, at one k-point. In gaps over 2 eV the levels moved by 0.3% of the gap on average, the relaxation energies by 1.5% of their mean and the barriers by 5% of theirs. In narrower gaps those were 1.3%, 7% and 27%, the last mostly in a few cases. Cross-sections typically moved under twofold, but at worst by over 10⁵ (in Ge). By the later, fuller set of those repeats, about one in nine distances between the minima, and one in seven Huang–Rhys factors, moved by 10% or more. Searching 26 crossings in all coordinates changed their barriers by about 20% of their mean, and lowered 5 by over 0.1 eV. In a small cell, VASP's HSE06 repeated 172 sums of the two relaxation energies to 0.3% of their mean in the wider gaps, and to 0.5% in the narrower. In one more it ended in another electronic state, and was 55% higher. A barrier that rests on an extended curve is rough. Searching 61 defects again, with three times the random moves, found a lower state at 7 of their 183 stable charges (4%).", "definitions": "Q is the mass-weighted distance along the straight line from the higher charge's minimum (x = 0) to the lower's (x = 1). A charge's relaxation energy is its energy at the other's structure above its own minimum. Its phonon energy is from the cell's curvature along Q about that minimum, and its Huang–Rhys factor counts the phonons in its relaxation. A barrier on the curves is the least classical energy at which the two states meet, with the carrier at its band's edge. Tunnelling or a crossing off the line can make a real activation energy far lower, and a repulsive centre's field adds to it. Marcus's is (released − λ)²/4λ, for the mean relaxation energy λ, where the two are within twofold. A capture is inverted if it releases more than the final charge's relaxation energy. Light's energies are vertical ones, between the level and that band's edge. They're given where they lie in the gap and both charges keep the carrier on the defect, and don't show that it glows. A width is at half height, for a Gaussian. It takes one vibration along the line for all those in the cell, and so is narrower than they would give wherever soft and stiff ones both take part. A cross-section is for direct capture by many phonons alone, into one final structure, and is the coefficient over √(3kT/m), with the density-of-states mass. It leaves out capture through excited or hydrogen-like states, other vibrations, Auger capture and light, so a real one can be far larger. The carrier is taken to be in its band, though many oxides trap holes by themselves. A host's atom between the sites, with an empty site beside it, has sometimes just swung aside by about 1 Å, with its bonds whole. A small v is a vacancy.", "notes_with_values_in_HSE06_unless_they_name_another_method": ["Some of these results are doubtful; see the notes after them."], "band_gap_eV": {"HSE06": 7.82, "DD-r²SCAN": 10.58, "HISS": 8.97, "r²SCAN": 6.61}, "level_above_valence_band_eV": {"HSE06": 1.18, "DD-r²SCAN": 3.01, "HISS": 1.85, "r²SCAN": 0.52}, "distance_between_the_minima_u½Å": {"HSE06": 2.29, "DD-r²SCAN": 2.35, "HISS": 2.34, "r²SCAN": 1.9}, "longest_move_of_an_atom_Å": {"HSE06": 0.22, "DD-r²SCAN": 0.21, "HISS": 0.21, "r²SCAN": 0.19}, "part_of_each_relaxation_energy_from_ions_beyond_the_cell_eV": 0.33, "states": [{"charge": 1, "net_spin_μB": 2, "structure_in_HSE06": "One Mg lies 0.39 Å from a 4-fold site of Si, with 4 O at 1.80 to 1.98 Å. One Cu lies between the sites, with 3 O at 1.84 to 1.95 Å. Those two atoms are 2.78 Å apart.", "relaxation_energy_eV": {"HSE06": 1.0, "DD-r²SCAN": 1.55, "HISS": 1.45, "r²SCAN": 0.66}, "phonon_energy_meV": {"HSE06": 39, "DD-r²SCAN": 41, "HISS": 41, "r²SCAN": 30}, "Huang_Rhys_factor": {"HSE06": 20.0, "DD-r²SCAN": 32.0, "HISS": 30.0, "r²SCAN": 14.0}}, {"charge": 0, "net_spin_μB": 1, "structure_in_HSE06": "One Mg lies 0.45 Å from a 4-fold site of Si, with 4 O at 1.82 to 2.01 Å. One Cu lies between the sites, with 3 O at 1.83 to 1.95 Å. Those two atoms are 2.79 Å apart.", "relaxation_energy_eV": {"HSE06": 1.49, "DD-r²SCAN": 1.65, "HISS": 1.63, "r²SCAN": 0.76}, "phonon_energy_meV": {"HSE06": 45, "DD-r²SCAN": 47, "HISS": 47, "r²SCAN": 32}, "Huang_Rhys_factor": {"HSE06": 28.0, "DD-r²SCAN": 31.0, "HISS": 30.0, "r²SCAN": 16.0}}], "electron_capture": {"reaction": "Mg_Si–Cu_i(+1) + e⁻ → Mg_Si–Cu_i(0)", "centre": "attractive", "energy_released_eV": {"HSE06": 6.64, "DD-r²SCAN": 7.57, "HISS": 7.13, "r²SCAN": 6.09}, "barrier_rests_on_an_extended_curve_in": "HSE06, DD-r²SCAN and HISS", "barrier_on_the_curves_eV": {"HSE06": "over 2.5", "DD-r²SCAN": "over 2.5", "HISS": "over 2.5", "r²SCAN": "over 2.5"}, "Marcus's_barrier_eV": {"HSE06": "over 2.5", "DD-r²SCAN": "over 2.5", "HISS": "over 2.5", "r²SCAN": "over 2.5"}, "emitted_light_eV": {"HSE06": 5.15, "DD-r²SCAN": 5.92, "HISS": 5.5, "r²SCAN": 5.33}, "its_width_at_0_K_eV": {"HSE06": 0.71, "DD-r²SCAN": 0.73, "HISS": 0.73, "r²SCAN": 0.56}, "absorbed_light_that_frees_the_carrier_eV": {"HSE06": 7.64, "DD-r²SCAN": 9.12, "HISS": 8.58}, "doubts_on_the_cross_section": "In HSE06 the capture releases over three times its relaxation energy, where one vibration gives far too little, and other routes usually take over. An attractive centre often captures much faster through its hydrogen-like states.", "direct_multiphonon_cross_section_at_300_K_cm²": {"HSE06": "under 1e-24", "DD-r²SCAN": "under 1e-24", "HISS": "under 1e-24", "r²SCAN": "under 1e-24"}, "in_HSE06": {"coupling_eV_per_u½Å": 0.037, "coupling_taken_at": "Mg_Si–Cu_i(+1)", "Sommerfeld_factor_at_300_K": 25.0}}, "hole_capture": {"reaction": "Mg_Si–Cu_i(0) + h⁺ → Mg_Si–Cu_i(+1)", "centre": "neutral", "energy_released_eV": {"HSE06": 1.18, "DD-r²SCAN": 3.01, "HISS": 1.85, "r²SCAN": 0.52}, "barrier_rests_on_an_extended_curve_in": "HSE06, DD-r²SCAN and HISS", "barrier_on_the_curves_eV": {"HSE06": 0.0, "HISS": 0.02, "r²SCAN": 0.01}, "Marcus's_barrier_eV": {"HSE06": 0.0, "DD-r²SCAN": 0.31, "HISS": 0.02, "r²SCAN": 0.01}, "emitted_light_eV": {"HSE06": 0.19, "DD-r²SCAN": 1.46, "HISS": 0.39}, "its_width_at_0_K_eV": {"DD-r²SCAN": 0.71}, "absorbed_light_that_frees_the_carrier_eV": {"HSE06": 2.67, "DD-r²SCAN": 4.66, "HISS": 3.48, "r²SCAN": 1.28}, "direct_multiphonon_cross_section_at_300_K_cm²": {"HSE06": 6.2e-15, "DD-r²SCAN": 3.7e-18, "HISS": 3.7e-15, "r²SCAN": 4.6e-15}, "its_range_among_the_hybrids_in_decades": 3.2, "in_HSE06": {"coupling_eV_per_u½Å": 0.017, "coupling_taken_at": "Mg_Si–Cu_i(+1)", "Sommerfeld_factor_at_300_K": 1.0, "coefficient_at_300_K_cm³_per_s": 3.5e-08, "cross_section_cm²": {"150 K": 8.9e-15, "450 K": 4.8e-15}, "its_activation_energy_near_300_K_eV": -0.01}}, "agreement_between_methods": {"the_level_lies": {"in the gap's lower half": "HSE06, DD-r²SCAN, HISS and r²SCAN"}, "the_lower_barrier_on_the_curves_is": {"the hole's": "HSE06, DD-r²SCAN, HISS and r²SCAN"}, "the_electron's_capture_is": {"inverted": "HSE06, DD-r²SCAN, HISS and r²SCAN"}, "the_hole's_capture_is": {"inverted": "HSE06, DD-r²SCAN and HISS", "not inverted": "r²SCAN"}, "range_of_λ_among_the_hybrids_as_percent_of_its_mean": 24}, "atoms_in_HSE06": {"orbital_that_takes_the_carrier": "By Löwdin's projections at x = 0.5 and one k-point, which can make like atoms differ, it has 70% on O5 (mostly p), 7% on O8 (mostly p), 7% on O1 (mostly p) and 6% on O9 (mostly p), and 2% on the half of the atoms that is furthest from the defect.", "bonds_and_near_distances_that_change_most_Å_from_+1_to_0": ["O5–Mg1 1.982 → 1.832", "Si1–O5 1.670 → 1.553", "O3–Mg1 1.947 → 2.008", "Si1–O6 1.596 → 1.641", "O2–Mg1 1.950 → 1.994", "Si1–O9 1.590 → 1.633"], "columns": "atom | place at x = 0, in Å from the defect's middle | move to x = 1, in Å | moments at x = 0 and 1, in μB | Bader charges likewise", "nearest_atoms": ["Mg1 | 0.52 1.24 -0.34 | 0.12 0.02 0.06 | 0.02 0.00 | 1.76 1.75", "Cu1 | -0.52 -1.24 0.34 | 0.04 0.02 -0.01 | 0.76 0.75 | 1.28 1.27", "O1 | -0.02 2.81 -1.06 | -0.11 -0.05 0.06 | 0.00 0.00 | -1.66 -1.66", "O2 | -0.61 0.45 1.04 | 0.01 0.00 0.01 | 0.08 0.08 | -1.51 -1.51", "O3 | 0.44 -0.53 -1.15 | -0.06 0.02 -0.04 | 0.09 0.09 | -1.53 -1.52", "O4 | -0.63 -3.19 0.34 | 0.01 0.01 0.01 | 0.03 0.03 | -1.61 -1.62", "O5 | 2.29 1.45 0.53 | 0.06 -0.14 -0.16 | 0.82 0.00 | -0.94 -1.66", "Si1 | 3.13 0.62 1.70 | -0.04 0.05 -0.13 | 0.03 0.00 | 3.33 3.33", "O6 | 2.37 -0.72 2.13 | 0.05 -0.01 -0.01 | 0.00 0.00 | -1.67 -1.68", "O7 | -0.44 3.59 -3.53 | 0.02 -0.02 0.04 | 0.00 0.00 | -1.68 -1.68", "O8 | 3.12 1.67 2.90 | 0.00 -0.05 -0.01 | 0.05 0.00 | -1.64 -1.68", "O9 | 4.49 0.30 0.94 | 0.13 0.03 0.16 | 0.05 0.00 | -1.64 -1.68"]}, "curves_in_HSE06": {"columns": "x | Q in u½Å | the cell's energy in eV above its own minimum, of Mg_Si–Cu_i(+1) | of Mg_Si–Cu_i(0). Brackets mark a point that the curve leaves out, as one charge's electrons are changing their state there or before it, and a dash one that wasn't obtained.", "points": ["-1.69 | -3.86 | 2.595 | –", "-1.23 | -2.82 | 1.396 | –", "-0.80 | -1.83 | 0.596 | (3.212)", "-0.39 | -0.88 | 0.140 | 2.106", "0.00 | 0.00 | 0.000 | 1.157", "0.25 | 0.57 | 0.059 | 0.668", "0.50 | 1.14 | 0.225 | 0.305", "0.75 | 1.72 | 0.436 | 0.078", "1.00 | 2.29 | (0.665) | 0.000", "1.34 | 3.06 | (1.040) | 0.148", "1.68 | 3.83 | (1.556) | 0.606", "2.02 | 4.62 | – | 1.401", "2.39 | 5.46 | – | 2.594"]}, "repeats": {"HSE06_in_72_sites_at_one_k_point": {"note": "An atom ended 1.0 Å from its start.", "level_above_valence_band_eV": 1.1, "distance_u½Å": 7.83, "relaxation_energies_eV": [1.01, 1.55], "barriers_eV": {"electron": "over 2.5", "hole": 0.0}, "sum_of_that_cell's_own_two_relaxation_energies_at_those_structures_eV": {"HSE06 in our DFT code": 1.724, "HSE06 in VASP 6.6.1, at 600 eV": 1.717}}}, "host_crystal": {"primitive_cell_Å": ["4.9192 0.0000 0.0000", "-2.4596 4.2602 0.0000", "0.0000 0.0000 5.4160"], "supercell_matrix": [[-2, 1, 0], [-2, -3, 0], [2, 1, 2]], "nearest_image_Å": 13, "means_over_directions_in_r²SCAN": {"optical_permittivity": 2.4, "static_permittivity": 4.5, "mean_longitudinal_optical_phonon_meV": 124}, "masses_of_one_band_and_valley_in_HSE06": {"electron": {"density_of_states": 0.49, "harmonic_mean": 0.49}, "hole": {"density_of_states": 4.2, "harmonic_mean": 3.0}}}, "notes_on_the_results": {"notes_with_values_in_HSE06_unless_they_name_another_method": ["The search for starts, in HSE06 or r²SCAN, met a state well under its own lowest Mg_Si–Cu_i(+1), at this charge or another, in which the host had rearranged further or another defect had formed. That state wasn't taken as a start.", "In the search for starts Mg_Si–Cu_i(+1) had another spin within 0.1 eV, so its spin is undecided.", "The search for starts, in HSE06 or r²SCAN, met a state a little under its own lowest Mg_Si–Cu_i(0), at this charge or another, in which the host had rearranged further or another defect had formed. That state wasn't taken as a start.", "In HSE06 and HISS the carrier changes its orbital on the defect between the minima. The curves keep to one orbital, so barriers beyond that change are less sure.", "A level that involves a strongly relaxed state can depend on the cell. "]}, "run_times": ["HSE06 relaxation and search for lower electronic states in our DFT code, 3 runs (145 atoms): 23 to 36 s each on one H100.", "HSE06 in our DFT code: both charges' relaxations, the points of both curves, and the searches for lower electronic states, 2 runs (73 to 145 atoms): 131 to 187 s each on one H100.", "HSE06 relaxation of the perfect supercell, and band edges in the primitive cell, in our DFT code, 2 runs (72 to 144 atoms): 14 to 15 s each on one H200.", "HSE06 electron–phonon couplings with the band edges in our DFT code (145 atoms): 146 s on one H100.", "DD-r²SCAN in our DFT code: both charges' relaxations, the points of both curves, and the searches for lower electronic states (145 atoms): 355 s on one H100.", "DD-r²SCAN relaxation of the perfect supercell, and band edges in the primitive cell, in our DFT code (144 atoms): 14 s on one H200.", "HISS in our DFT code: both charges' relaxations, the points of both curves, and the searches for lower electronic states (145 atoms): 268 s on one H100.", "HISS relaxation of the perfect supercell, and band edges in the primitive cell, in our DFT code (144 atoms): 24 s on one H200.", "r²SCAN in our DFT code: both charges' relaxations, the points of both curves, and the searches for lower electronic states (145 atoms): 946 s on 32 vCPUs (Intel Xeon 6975P-C).", "r²SCAN relaxation of the perfect supercell, and band edges in the primitive cell, in our DFT code (144 atoms): 10 s on 32 vCPUs (AMD EPYC)."]}